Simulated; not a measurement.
{"formula": "Cd4TeSe3", "space_group": "R3m", "property": "point defect", "of": {"defect": "Se vacancy", "site": ["Se", "3a", 0, 0, 0.5559]}, "method": {"name": "DD-RSH-CAM supercell at one k-point, with the atoms held where r²SCAN+rVV10 left them after a search in PBEsol, and corrected for its size", "program": "VASP 6.6.1, with our DFT code for the band gap and the permittivities, and pydefect 0.10.1 for the correction", "known_error": "Seven anion vacancies' levels were 0.2 eV from measured ones on average."}, "notes": ["Those differ slightly, which adds to the error of any difference between the runs, and can by itself fail a check.", "VASP then ran DD-RSH-CAM on four of the defect's structures and on the perfect cell, with the atoms held. Those are the states that were stable in r²SCAN or might become so, and the hybrid hasn't tested any other charge. The valence-band top is the perfect cell's highest level, moved by r²SCAN's step from its k-point to the true top, and the gap of 1.3 eV is DD-RSH-CAM's by our DFT code. These values leave out spin–orbit coupling, which narrows the ground state's gap by 0.26 eV. DD-RSH-CAM's share of exact exchange falls from 100% at short range to 14% at long range, which is the inverse of the crystal's electronic permittivity, and is half way between at 0.4 Å.", "The remaining notes are on the crystal's structure and ground state.", "The ground state's two gaps alone don't show whether spin–orbit coupling has inverted the bands.", "With spin–orbit coupling a gap in r²SCAN+rVV10 is usually too narrow, unless the bands are inverted, so it needn't be nearer the real one than the gap without."], "caution": "Some of these results are doubtful; see the notes after them.", "values": {"host_band_gap_eV": 1.31, "stable_charges": [2, 0], "further_charges_may_be_stable": true, "transition_levels": [{"charges": "+2/0", "above_valence_band_eV": 0.92, "below_conduction_band_eV": 0.39}]}, "structure": {"cell": {"a": 4.388, "c": 42.991}, "sites": [["Cd", "3a", 0, 0, 0], ["Cd", "3a", 0, 0, 0.2419], ["Cd", "3a", 0, 0, 0.4943], ["Cd", "3a", 0, 0, 0.747], ["Te", "3a", 0, 0, 0.3074], ["Se", "3a", 0, 0, 0.0612], ["Se", "3a", 0, 0, 0.5559], ["Se", "3a", 0, 0, 0.8085]], "relaxed_in": "r²SCAN+rVV10", "starting_structure": "a calculated one from the Alexandria database"}, "ground_state": {"method": "r²SCAN+rVV10", "program": "our DFT code", "energy_above_hull_meV_per_atom": 14, "magnetic_order": "none"}, "notes_on_the_results": {"notes": ["Charges from +2 to −2 were calculated, in a supercell of 56 atoms whose images lie 11.6 Å apart. There, at one mean-value k-point, away from Γ, VASP relaxed 15 defect structures with PBEsol, and then, with r²SCAN+rVV10, the best at each charge that the defect held. A relaxation stops, often at its first step in the second functional, once it is predicted to gain under 4 meV more in the first or 8 meV in the second, and that gain is counted. One that runs out of steps may have up to 50 meV left. The size correction (after Kumagai and Oba) uses a static permittivity of 9.8 to 10.0 by axis, from our DFT code's perturbation theory with r²SCAN. That functional gives this crystal a direct gap of only 0.53 eV, so the permittivity is a rough one, from a coarse k-mesh that avoids the points of high symmetry. Of three sites it is on the one that is lowest at a charge of +2, by 0.10 and 0.15 eV in PBEsol. Its other charges were started only there, and on another site its levels may differ.", "As the Fermi level rises through the gap, the defect's charge goes from +2 to 0. (+2/0) lies 0.92 eV above the valence-band top and 0.39 eV below the conduction-band bottom. It takes more than one electron at once (negative U), and there the charge +1 lies 0.34 eV higher by a hydrogen-like estimate. No negative state was found to be stable in the gap.", "Counting from the valence-band top, the study from r²SCAN+rVV10's energies, in HSE06's gap of 0.9 eV, has (+2/0) at 0.46 eV. That puts (+2/0) 0.45 eV below HSE06's conduction-band bottom.", "At a charge of +2, its 4 nearest Cd (at first 2.66 Å away) move about 0.75 Å outwards. At a charge of 0, its 4 nearest Cd (at first 2.66 Å away) move by up to 0.7 Å outwards and 0.7 Å inwards.", "The study in r²SCAN has these doubts, which the hybrid hasn't tested. With the Fermi level at the conduction-band bottom, Te on Se's site and a distant vacancy of Te together cost 0.8 eV less, so there this vacancy may turn into such a pair.", "The remaining notes are on the crystal's structure and ground state.", "Another structure of this formula, one from the Materials Project in space group Pmm2, lies 6 meV per atom below the crystal.", "In r²SCAN+rVV10, a gap as narrow as this crystal's is often half the real one, or less."]}, "run_times": {"this_property": ["Our DFT code, r²SCAN DFPT permittivity and Born charges with their ground state (8 atoms, 196 k-points, further k-points of its own for the field's response): 56 s on 16 vCPUs (AMD EPYC).", "Our DFT code, RPA@r²SCAN dielectric matrix at one q-point with its ground state (8 atoms, 4 k-points, 997 empty bands, 150 eV screening cutoff): 18 s on 16 vCPUs (AMD EPYC).", "Our DFT code, DD-RSH-CAM single point (8 atoms, 100 k-points): 80 min on 16 vCPUs (AMD EPYC).", "Our DFT code, r²SCAN single point, 2 runs (8 atoms): 10 s (49 k-points) and 12 s (196 k-points) on 4 vCPUs (AMD EPYC).", "Our DFT code, r²SCAN single point with band energies, 3 runs (8 atoms): from 11 s (100 k-points, bands at 4 k-points) to 22 s (98 k-points, bands at 59 k-points) on 4 vCPUs (AMD EPYC), summing to 45 s.", "Our DFT code, HSE06 single point (8 atoms, 100 k-points): 40 min on 16 vCPUs (AMD EPYC).", "Our DFT code, r²SCAN DFPT permittivity and Born charges with their ground state (8 atoms, 49 k-points): 7.3 min on 4 vCPUs (AMD EPYC).", "Our DFT code, r²SCAN DFPT Γ-point phonons with their ground state (8 atoms, 49 k-points): 9.7 min on 16 vCPUs (AMD EPYC).", "pydefect, finite-size charge corrections, 18 runs: 1 to 3 s each on 4 vCPUs, summing to 39 s.", "Its runs, timed or not, include those on the perfect crystal, and the semilocal search for the defect's structures."]}}